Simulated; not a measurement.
{"material": "Ta₂AlC on AlGaN₂(0001)", "family": "contacts to nitride semiconductors", "design": {"semiconductor": "AlGaN2", "face": "(0001)", "contact": "Ta2AlC"}, "name": "Ta₂AlC on AlGaN₂(0001)", "semiconductor": "AlGaN2", "semiconductor_face": "(0001)", "contact": "Ta2AlC", "contact_structure": "MAX phase", "contact_space_group": "P6_3/mmc", "spin": "none, so any magnetic order is left out", "terminating_element": null, "segregated_element": null, "method": "Periodic cells of alternating semiconductor and contact, each with two interfaces and its own orientation of the contact, which takes the strain. The learned potential PET-MAD chose each cell's endings and arrangement. Our DFT code then relaxed all but the semiconductor's middle in r²SCAN (PAW, 480 eV). A barrier joins r²SCAN's Fermi level to the bulk's HSE06 band edges through the electrostatic potential in that middle, with spin–orbit coupling in the valence edge. It is the named face's, and the interface energy is the mean of that face's and the opposite one's. The interface energy is against the bulk semiconductor and the strained contact, whose strain energy is the learned potential's, at the chemical potentials given, which are in the middle of any range that is left free, and against the pure element for any added atoms. That with no reservoir has each cell at the potentials that favour it least, of those that the two crystals allow with the difference between the two mixed elements held as given. A relaxation has settled once its forces are under 0.12 eV/Å and the next step promises under 0.03 eV, or once they are under 0.35 eV/Å and two steps have gained under 0.03 eV.", "check_against_measurements": {"summary": "This method failed its comparison with measurements on such contacts. Against published electron barriers of 13 contacts on GaN and AlN, it was 1.16 eV off (root mean square), though studies of n-type and p-type layers differ by more than that among themselves. Within one study, the difference between two contacts was 1.00 eV off, which is worse than the 0.42 eV of predicting none. AlGaN₂, BN, most compounds and interface energies are unchecked. That comparison came before the search was made to favour stoichiometric faces, and a rerun of most of its cases was still worse than predicting none. The calculated gaps of GaN and AlN are 3.15 and 5.61 eV, against a measured 3.43 (Liu et al., MRS Proceedings) and 6.02 (Physical Review B 82, 075208, 2010). So these values are this method's, and aren't known to be a real contact's.", "properties": {}}, "notes": ["across this face the ordered alloy is a stack of pure planes, and each face is tried with only three of its four endings, so which parent compound's layer the contact meets, and a surplus of up to a plane, needn't be a preference", "on this polar face the barrier is rough, as the potential's slope in the semiconductor's middle is followed in a straight line to the face", "every interface is clean and at 0 K; the search lets the outer 3 to 4 Å of each crystal mix, which for a reactive metal can take up most or all of the contact, as that may be only 11 Å thick", "the search is short and can miss the lowest arrangement, and the barriers have no image lowering or band bending", "the k-mesh is shifted to leave out the zone's centre, so states at a band's very edge aren't sampled; a negative barrier means that the Fermi level lies in the band, and its size is rough", "VASP supplied the band edges' small steps from the k-mesh to the true extrema, and the spin–orbit shift", "the two mixed elements' chemical potentials differ as the energies of formation of AlN and GaN do, or as nearly as the contact allows", "in choosing the cells, any more or less N than a stoichiometric face has was priced at whichever end of the semiconductor's range of chemical potentials favours it least", "AlGaN₂ is an ordered crystal, which stands for the alloy with equal parts", "the search could add or remove outer atoms, so the element that meets the contact needn't be the one that usually ends this face"], "caution": "Some of these results are doubtful; see the notes after them.", "electron_barrier_eV": 2.18, "hole_barrier_eV": 2.0, "hse06_band_gap_eV": 4.18, "interface_energy_J_per_m2": -1.74, "interface_energy_with_no_reservoir_J_per_m2": -1.41, "values_are": "means over the cells", "cells_without_a_result": 0, "barrier_standard_error_eV": 0.27, "barrier_standard_error_is": "from the 0.27 eV by which such a contact's cells usually scatter", "chemical_potentials_against_the_elements_eV": {"Al": -2.13, "Ga": -0.18, "N": -1.11, "Ta": -0.09, "C": -0.18}, "cells": [{"contact_face": "(0001)", "contact_strains_percent": [2.2, 2.2], "area_angstrom2": 25.7, "formula": "C9Al18Ga12N27Ta18", "electron_barrier_eV": 2.18, "hole_barrier_eV": 2.0, "interface_energy_J_per_m2": -1.74, "rough_electron_barrier_at_the_opposite_face_eV": 1.49, "k_mesh": [6, 6, 1], "largest_force_eV_per_angstrom": 0.101, "relaxation_settled": true, "thickest_mixed_layer_angstrom": 0.0, "contact_atoms": 33, "contact_atoms_over_3.6_angstrom_from_the_semiconductors": 21, "structure_from_the_learned_potential": {"lattice_angstrom": [[0.0, 5.448, 0.0], [-4.718, -2.724, 0.0], [-0.016, 0.0, 39.733]], "species": ["Ta", "Ta", "Ta", "C", "C", "C", "Ta", "Ta", "Ta", "N", "N", "N", "Ga", "Ga", "Ga", "N", "N", "N", "Al", "Al", "Al", "N", "N", "N", "Ga", "Ga", "Ga", "N", "N", "N", "Al", "Al", "Al", "N", "N", "N", "Ga", "Ga", "Ga", "N", "N", "N", "Al", "Al", "Al", "N", "N", "N", "Ga", "Ga", "Ga", "N", "N", "N", "Al", "Al", "Al", "N", "N", "N", "Ta", "Ta", "Ta", "C", "C", "C", "Ta", "Ta", "Ta", "Al", "Al", "Al", "Ta", "Ta", "Ta", "C", "C", "C", "Ta", "Ta", "Ta", "Al", "Al", "Al"], "cartesian_positions_angstrom": [[-3.14, 1.812, -15.047], [-1.567, -0.912, -15.047], [0.006, 1.812, -15.047], [-3.138, -1.822, -13.808], [0.008, 3.626, -13.808], [-1.565, 0.902, -13.808], [-1.565, 2.717, -12.602], [-3.137, -0.007, -12.602], [0.008, -0.007, -12.602], [-3.144, -0.002, -10.523], [-1.572, 2.722, -10.523], [0.001, -0.002, -10.523], [-3.144, 1.814, -9.848], [-1.572, -0.91, -9.848], [0.001, 1.814, -9.848], [-3.145, 1.815, -7.908], [-1.572, 4.539, -7.908], [-0.0, 1.815, -7.908], [-3.146, -0.001, -7.31], [-1.573, 2.724, -7.31], [0.0, -0.001, -7.31], [-3.146, 0.001, -5.434], [-0.001, 0.0, -5.434], [-1.574, 2.724, -5.434], [-4.719, -0.907, -4.749], [-1.573, 4.541, -4.749], [-3.146, 1.817, -4.749], [-4.718, -0.908, -2.798], [-1.573, 4.54, -2.798], [-3.145, 1.816, -2.798], [-3.145, 0.0, -2.226], [0.0, 0.0, -2.226], [-1.573, 2.724, -2.226], [-3.145, 0.0, -0.334], [0.0, 0.0, -0.334], [-1.573, 2.724, -0.334], [-4.718, -0.908, 0.334], [-1.573, 4.54, 0.334], [-3.145, 1.816, 0.334], [-4.718, -0.908, 2.3], [-1.573, 4.54, 2.3], [-3.145, 1.816, 2.3], [-3.145, 0.0, 2.872], [0.0, 0.0, 2.872], [-1.573, 2.724, 2.872], [-3.146, 0.001, 4.771], [-0.001, 0.001, 4.771], [-1.574, 2.725, 4.771], [-4.719, -0.907, 5.426], [-1.573, 4.541, 5.426], [-3.146, 1.817, 5.426], [-4.719, -0.908, 7.395], [-1.573, -0.908, 7.395], [-3.146, 1.816, 7.395], [-4.719, -2.724, 7.956], [-1.573, 2.724, 7.956], [-3.146, 0.0, 7.956], [-0.001, 5.446, 9.843], [-1.573, 2.722, 9.843], [-3.146, -0.002, 9.843], [-1.575, -0.907, 10.953], [-4.72, -0.907, 10.954], [-3.147, 1.817, 10.954], [-3.148, -1.817, 12.244], [-0.003, 3.631, 12.244], [-1.576, 0.907, 12.244], [-1.579, 2.723, 13.42], [-0.007, -0.001, 13.419], [-3.152, -0.001, 13.42], [-3.155, 1.814, 15.618], [-0.01, 1.814, 15.618], [-1.582, -0.91, 15.618], [-1.58, 2.722, 17.822], [-3.153, -0.002, 17.822], [-0.007, -0.002, 17.822], [-3.152, -1.82, 19.04], [-0.006, 3.628, 19.04], [-1.579, 0.904, 19.04], [-3.152, 1.813, 20.26], [-0.007, 1.813, 20.26], [-1.579, -0.911, 20.26], [-1.586, 2.719, 22.471], [-3.159, -0.005, 22.471], [-0.014, -0.005, 22.471]]}, "structure_relaxed_in_r2scan": {"lattice_angstrom": [[0.0, 5.448, 0.0], [-4.718, -2.724, 0.0], [-0.008, 0.001, 39.739]], "species": ["Ta", "Ta", "Ta", "C", "C", "C", "Ta", "Ta", "Ta", "N", "N", "N", "Ga", "Ga", "Ga", "N", "N", "N", "Al", "Al", "Al", "N", "N", "N", "Ga", "Ga", "Ga", "N", "N", "N", "Al", "Al", "Al", "N", "N", "N", "Ga", "Ga", "Ga", "N", "N", "N", "Al", "Al", "Al", "N", "N", "N", "Ga", "Ga", "Ga", "N", "N", "N", "Al", "Al", "Al", "N", "N", "N", "Ta", "Ta", "Ta", "C", "C", "C", "Ta", "Ta", "Ta", "Al", "Al", "Al", "Ta", "Ta", "Ta", "C", "C", "C", "Ta", "Ta", "Ta", "Al", "Al", "Al"], "cartesian_positions_angstrom": [[-3.143, 1.815, -15.048], [-1.57, -0.909, -15.048], [0.002, 1.815, -15.048], [-3.142, -1.818, -13.804], [0.003, 3.63, -13.804], [-1.57, 0.906, -13.804], [-1.572, 2.724, -12.612], [-3.145, -0.0, -12.612], [0.001, -0.0, -12.612], [-3.145, 0.0, -10.503], [-1.573, 2.724, -10.503], [-0.0, 0.0, -10.503], [-3.146, 1.816, -9.861], [-1.573, -0.908, -9.861], [-0.0, 1.816, -9.861], [-3.145, 1.816, -7.891], [-1.572, 4.54, -7.891], [0.0, 1.816, -7.891], [-3.145, -0.0, -7.316], [-1.572, 2.724, -7.316], [0.0, -0.0, -7.316], [-3.145, -0.0, -5.423], [0.0, -0.0, -5.423], [-1.572, 2.724, -5.423], [-4.718, -0.908, -4.758], [-1.572, 4.54, -4.758], [-3.145, 1.816, -4.758], [-4.718, -0.908, -2.798], [-1.573, 4.54, -2.798], [-3.145, 1.816, -2.798], [-3.145, 0.0, -2.226], [0.0, 0.0, -2.226], [-1.573, 2.724, -2.226], [-3.145, 0.0, -0.334], [0.0, 0.0, -0.334], [-1.573, 2.724, -0.334], [-4.718, -0.908, 0.334], [-1.573, 4.54, 0.334], [-3.145, 1.816, 0.334], [-4.718, -0.908, 2.3], [-1.573, 4.54, 2.3], [-3.145, 1.816, 2.3], [-3.145, 0.0, 2.872], [0.0, 0.0, 2.872], [-1.573, 2.724, 2.872], [-3.146, -0.0, 4.76], [-0.0, -0.0, 4.76], [-1.573, 2.724, 4.76], [-4.718, -0.908, 5.431], [-1.573, 4.54, 5.431], [-3.146, 1.816, 5.431], [-4.719, -0.909, 7.386], [-1.574, -0.908, 7.386], [-3.146, 1.816, 7.386], [-4.719, -2.725, 7.967], [-1.573, 2.724, 7.967], [-3.146, -0.001, 7.967], [-0.001, 5.447, 9.845], [-1.574, 2.723, 9.845], [-3.146, -0.001, 9.845], [-1.568, -0.912, 10.972], [-4.713, -0.912, 10.972], [-3.141, 1.812, 10.972], [-3.146, -1.818, 12.231], [-0.001, 3.63, 12.231], [-1.573, 0.906, 12.231], [-1.577, 2.725, 13.442], [-0.004, 0.001, 13.442], [-3.15, 0.001, 13.442], [-3.151, 1.817, 15.65], [-0.006, 1.817, 15.65], [-1.579, -0.907, 15.65], [-1.576, 2.723, 17.837], [-3.149, -0.001, 17.837], [-0.003, -0.001, 17.837], [-3.151, -1.816, 19.063], [-0.006, 3.632, 19.063], [-1.578, 0.908, 19.063], [-3.154, 1.818, 20.288], [-0.009, 1.818, 20.288], [-1.582, -0.906, 20.288], [-1.578, 2.724, 22.474], [-3.151, 0.0, 22.474], [-0.005, 0.0, 22.474]]}}], "notes_on_the_results": {"notes": ["a negative interface energy may mean that the two crystals gain by reacting, or may come from where a free chemical potential was put in its range. The barrier is that of the arrangements found, and another search could give a different one", "the search could add or remove atoms at the chemical potentials given, as if from a reservoir, and the interface energy includes what that gained; had the two crystals been their only source, with pure elements left over or the alloy's proportions shifted, the same cells would give −1.41 J/m², or less if those elements reacted in turn"]}, "run_times": ["structure search with the learned potential PET-MAD, 2 runs (84 to 196 atoms): 517 to 1,144 s each on 16 vCPUs (AMD EPYC).", "r²SCAN relaxation in our DFT code (84 atoms): 179 s on 16 vCPUs (AMD EPYC).", "r²SCAN single point in our DFT code (84 atoms): 143 s on 16 vCPUs (AMD EPYC)."]}